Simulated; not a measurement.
{"formula": "Ni3B7O13Cl", "space_group": "F-43c", "property": "effective masses", "method": {"name": "r²SCAN+U without spin–orbit coupling or phonons, as the bare bands' conductivity masses, averaged over each edge's carriers at 300 K", "program": "The DFT code and BoltzTraP2 26.3.1"}, "notes": ["The distance to the next band is the least at one k-point, among the states within 0.1 eV of the edge.", "The masses are averaged over magnetic domains.", "The moments are held in their order, which a real crystal may have lost at 300 K. Another order, even of nearly the same energy, can halve or double a heavy mass.", "Values are capped at 50 mₑ. A heavier mass is only rough, and the interpolation's noise can make it far too light.", "These masses can depend strongly on the U, and with the same U two codes differed by a quarter in one of our tests. Real carriers in such a crystal may hop as small polarons, which are left out.", "The remaining notes are on the crystal's structure and ground state.", "In our tests on oxides of divalent Mn or Ni, the gap in r²SCAN with a U was mostly too narrow, by up to 1.8 eV.", "r²SCAN+U can choose the wrong magnetic order, or give one to a crystal that really has none."], "caution": "Some of these results are doubtful; see the notes after them.", "values": {"electron_mass_mₑ": "over 50", "electron_density_of_states_mass_mₑ": 41, "effective_density_of_conduction_states_at_300_K_per_cm3": 6.5e+21, "conduction_bottom_at": "Γ", "distance_to_the_next_conduction_band_of_its_spin_eV": 0.0, "hole_mass_mₑ": 9.8, "hole_density_of_states_mass_mₑ": 14, "effective_density_of_valence_states_at_300_K_per_cm3": 1.4e+21, "valence_top_at": "Γ", "distance_to_the_next_valence_band_of_its_spin_eV": 0.0}, "structure": {"cell": {"a": 11.988}, "sites": [["Ni", "24c", 0, 0.25, 0.25], ["B", "24d", 0.25, 0, 0], ["B", "32e", 0.0805, 0.0805, 0.0805], ["O", "8a", 0, 0, 0], ["O", "96h", 0.0182, 0.0984, 0.1803], ["Cl", "8b", 0.25, 0.25, 0.25]], "relaxed_in": "r²SCAN+U (U = 2.4 eV on Ni)", "starting_structure": "a calculated one from the Materials Cloud three-dimensional crystals database, as copied in the data set Massive Atomic Diversity"}, "ground_state": {"method": "r²SCAN+U", "program": "dft", "energy_above_hull_meV_per_atom": 13, "magnetic_order": "antiferromagnetic"}, "notes_on_the_results": {"notes": ["Electrons, whose edge lies at Γ: 280 mₑ in all directions. Their density-of-states mass, with all bands and valleys, is 40.6 mₑ. At the edge's own wavevector, the next band of its spin lies 0.04 eV higher. Among the states within 0.1 eV of the edge, that vertical distance falls to zero.", "Two bands of one spin meet at the valence top, to within 5 meV.", "The remaining notes are on the crystal's structure and ground state.", "The crystal lies 13 meV per atom above another structure of this formula, in space group Pca2_1."], "on_the_method": {"known_error": "We have no test on magnets or on bands as narrow as its electrons' and holes', whose masses depend strongly on the functional and the U, and whose real carriers often hop as small polarons."}}, "run_times": {"this_property": ["r²SCAN+U single point with band energies, 7 runs (48 atoms, 5×5×5 k-mesh, spin-polarised): from 70 s (bands at 23 k-points) to 3.9 min (bands at 160 k-points) on 16 vCPUs (AMD EPYC), summing to 20 min.", "BoltzTraP2, band interpolation and Boltzmann transport (48 atoms, 30 bands, 227 irreducible k-points): 8 s on 4 vCPUs (AMD EPYC).", "Together these used 5.4 vCPU-hours."]}}